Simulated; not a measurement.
{"subject": "In₂O₃ with I on 2.08% of the O sites (9.5×10²⁰ cm⁻³)", "series": ["Dopants on 2.08% of the O sites of In₂O₃ (9.5×10²⁰ cm⁻³)", "I on O in In₂O₃"], "host": {"name": "In₂O₃", "space_group": "Ia-3", "conventional_vectors_ang": {"a": [0.0, 0.0, -10.157], "b": [0.0, 10.157, 0.0], "c": [10.157, 0.0, 0.0]}, "about": "Its lattice was relaxed beforehand in our DFT code, with r²SCAN.", "conduction_edge_at": "Γ", "valence_edge_at": "0.19 of the way from Γ to H"}, "cell": {"about": "One neutral dopant in a periodic cell with the undoped lattice, so the dopants form an ordered array, all of them substitutional, with no pairs, clusters or compensating defects. It doesn't show whether so much can be dissolved, or how much of it would be active in a real sample. In particular, one neutral dopant can't form a negative DX centre by taking another's electron.", "formula": "In32O47I", "nearest_dopants_apart_ang": 10.2, "vectors_ang": [[10.157, 0.0, 0.0], [0.0, 10.157, 0.0], [0.0, 0.0, 10.157]]}, "structure": {"method": "r²SCAN in VASP 6.6.1 (our patched build), on a k-mesh of 3×3×3, through Γ, with our own optimiser. PBEsol first relaxed 6 starts with no symmetry in a cell of 80 atoms: the dopant on its site, with its neighbours moved out or in, with a bond broken in either of two ways, and shaken. r²SCAN then relaxed the lowest few there, each with the symmetry that it nearly had, and the best once more with no symmetry and a bond stretched. A form with less symmetry is taken only if it's lower by about 0.03 eV. In r²SCAN, a dopant whose valence differs from the replaced atom's began with a moment, and unless one is given lost it, or was lower without it. A hybrid's own relaxation, which wasn't run, might trap a carrier that this leaves free.", "site": "O site, beside 4 In", "point_group": "1", "keeps_the_site's_symmetry": true, "dopant's_move_ang": 0.48, "bonds_ang": ["In 2.563", "In 2.674", "In 2.692", "In 2.804"], "the_replaced_atom's_bonds_ang": ["In 2.135", "In 2.183", "In 2.205", "In 2.228"], "atoms_near_the_dopant_ang": ["I 0.000 0.000 0.000", "In -0.897 0.928 2.214", "In -0.714 -2.108 -1.482", "O -1.800 1.972 0.290", "In 2.155 0.548 -1.518", "In 1.561 -1.875 1.381", "O 0.675 -0.860 -2.705", "O 0.739 1.958 -2.232", "O 0.687 -0.461 2.977", "O 3.010 -0.828 0.170", "O -2.157 -0.546 -2.221", "O 0.711 -3.154 -0.243", "O -2.120 -0.814 2.541", "O -2.051 -2.770 0.173", "In -0.732 0.709 -3.411", "In -0.747 3.281 -1.161", "O 2.962 1.965 -0.232", "O 0.594 2.400 2.576", "In -3.253 1.050 -1.154", "O -2.055 2.261 -2.564", "O 0.270 -3.225 2.533", "In 2.138 3.273 1.361"]}, "lattice_strain": {"method": "r²SCAN in VASP 6.6.1 (our patched build): the doped cell's stress, less the undoped cell's and corrected for the plane waves' cutoff and the forces left on its atoms, over the host's stiffness. This is the strain that would free the cell, to first order, averaged over the dopant's orientations. It includes the free carriers' own effect. The bands below are at the undoped lattice, and the gap's further change is the undoped host's under this strain, in r²SCAN.", "known_error": "Against measured lattices, for 17 dopants in Si, Ge, diamond, GaAs, GaSb and two oxides, the median error in the strain over the dopants' density was 0.25 Å³, or 9%, with every sign right, which passed our check. In those oxides, Nb's in SrTiO₃ was 1% too large, and Sn's in In₂O₃ 37% too small. It has no layered host.", "mean_linear_strain_percent": 0.912, "linear_strain_over_the_dopants'_density_ang3": 9.56, "gap's_further_change_eV": -0.155}, "bands": {"method": "Each method is a self-consistent run in VASP 6.6.1 (our patched build) on the structure above, with a Gaussian smearing of 0.08 eV and no spin–orbit coupling. Our own script unfolds its orbitals by projecting them on the host's Bloch states. A doped cell's band edge is where most of the weight of the host's edge state has gone, so the dopant's own states may lie in the gap beyond it. Where the dopant splits degenerate states, an edge or valley is the mean of those that fold onto one k-point of the cell. Changes are from the same cell with no dopant, and an edge's own shift is against the mean potential at the cores of the host's atoms beyond the dopant's neighbours. A share on an atom is that of the weight within all the atoms' spheres. Carriers count as free where over half of their orbital (or 35%, if that gives a whole number of them) lies on the host's few states nearest the edge, or nearly all on its nearest dozen, and the edge itself holds some. Two filled orbitals that share one such state evenly count as one. The plane waves reach 430 eV, with the PAW files I_GW, In_d_GW and O_GW. The undoped host's Fermi surface for that many carriers comes from fine k-meshes of its primitive cell, in the same method, at 0 K, and gives the rigid bands' values. The unfolded band's shift and slope at one pair of k-points then give the values with the dopant, and those with the same carriers in a uniform background in its place. Those points lie away from the array's Bragg planes, on HSE06's surface for the nearest of 0.5, 1, 2 or 3 carriers in the cell. An ordered array also slows an orbital just by mixing in the host's states that it folds nearby, as a random alloy wouldn't. So the slope is divided by that which the same mixture of up to 14 of the nearest would have in the rigid bands. The Fermi level and the edges keep the array's repulsion between those states, except among nearly level ones, whose mean is taken. The optical mass is ne²/ε₀ωp², with ωp unscreened, so a measured plasma edge lies lower by about √ε∞. It has no enhancement by phonons. None of these functionals has the carriers' dynamical screening, which narrows a real doped crystal's gap, and only the hybrid has part of their exchange. The absorption edge is the lowest vertical transition that the carriers don't block, whether or not it's allowed, with no excitons or band tails. The band that holds no carriers is taken to shift as its edge does. The array folds host states near the conduction edge onto each other, and the dopant's self-consistent potential mixes them. The scattering potential is the root-mean-square matrix element between those that first become nearly level, about 1.21 eV from the edge and 0.62 Å⁻¹ apart, times the cell's volume. Where a second band is nearly level at the same wavevector, the mean includes the element with it too, which may be zero by symmetry. In the Born approximation the rate of scattering between them goes as its square. It isn't a mobility, and says nothing of scattering between other states. It's left out where the dopant mixes them strongly with further levels. Levels are from the doped cell's valence edge, and their ranges are over the k-points that were run. The dopant's own are the states with over a quarter of their weight on it, within the energies that were looked at.", "known_error": "The masses missed our check against measured plasma energies: for 10 pairs of host and dopant, HSE06's median error was 32%, and the meta-GGAs' 19 to 34%. In HSE06, Mo in In₂O₃ got no mass, and counts as a miss. P in Ge was within 1%, Sn in In₂O₃ about 10% too light, C in GaAs 45% too heavy, and Nb in SrTiO₃ 65% too light. Two labs' masses for Al in ZnO themselves differ by a factor of 1.8. The rise of the absorption edge, or of the Fermi level over the valence edge, missed our check: for 10 donors in oxides and GaN, HSE06's was always above the measured one, by a median of 0.24 eV, or 82%, and the meta-GGAs' by 0.23 to 0.29 eV. It had the right order in 39 of the 41 pairs of one lab's samples that differ by over 0.05 eV. The gap's narrowing by carriers missed our check: for Si in β-Ga₂O₃ and Zn in GaAs, HSE06 gave only about 12% of that inferred from measurements, and the meta-GGAs about 5%. In our tests on F in ZnO and Al in Si, a cutoff of 620 eV with finer grids moved the meta-GGAs' change of gap, Fermi level and mass by at most 1%. For Al in 54 atoms of Si, a finer k-mesh moved HSE06's by 3%, 1% and under 1%. The array's shape matters. For 147 dopants in two shapes of cell, scaled to one concentration, r²SCAN's change of gap differed by a median of 0.012 eV (28% of it), and for one in ten by over 0.04 eV, or more than its own size. Between two shapes of cell, for 120 donors and acceptors in r²SCAN, the dopant's effect on the Fermi level differed by a median of 0.006 eV (2% of its depth), and for one in ten by over 0.04 eV (9%). Its effect on the mass differed by under 4% of the mass for nine in ten. ", "HSE06, a screened hybrid": {"k_mesh": "2×2×2, shifted off Γ", "spin": "It was run without spin.", "outcome": "Each dopant gives 1 free electron to the host's conduction band, or 9.5×10²⁰ cm⁻³.", "undoped_gap_eV": 2.587, "gap_change_eV": -0.03, "conduction_edge": {"shift_eV": -0.077, "weight_kept_percent": 96, "on_the_dopant_percent": 1.5}, "valence_edge": {"shift_eV": -0.047, "weight_kept_percent": 92, "on_the_dopant_percent": 3.4, "split_between": [{"shift_eV": -0.086, "weight_percent": 34}, {"shift_eV": -0.011, "weight_percent": 49}]}, "free_electrons": {"with_the_dopant": {"fermi_level_above_the_conduction_edge_eV": 1.213, "fermi_level_above_the_valence_edge_eV": 3.77, "absorption_edge's_rise_eV": 1.194, "optical_mass_in_electron_masses": 0.371, "unscreened_plasma_energy_eV": 1.88}, "undoped_in_a_uniform_background": {"gap_change_eV": -0.108, "fermi_level_above_the_conduction_edge_eV": 1.23, "absorption_edge's_rise_eV": 1.133, "optical_mass_in_electron_masses": 0.367, "unscreened_plasma_energy_eV": 1.89}, "undoped_with_rigid_bands": {"fermi_level_above_the_conduction_edge_eV": 1.201, "absorption_edge's_rise_eV": 1.211, "optical_mass_in_electron_masses": 0.374, "unscreened_plasma_energy_eV": 1.88, "states_at_the_fermi_level_per_eV_cm3": 1.5e+21}}, "band_at_the_fermi_surface": {"slope_over_the_undoped_band's": 1.01, "with_only_the_seven_nearest_put_down_to_the_array": 1.0, "with_the_array's_own_slowing": 1.0, "weight_kept_percent": 95, "on_the_dopant_percent": 1.6, "mostly_in_its_shell": "p", "on_the_replaced_atom_when_undoped_percent": 1.0}, "scattering_potential_for_electrons_eV_ang3": 35.0, "impurity_bands_in_the_gap": [{"mean_eV": 0.15, "range_eV": [0.02, 0.29], "filled_percent": 100, "on_the_dopant_percent": 18, "on_its_neighbours_percent": 3, "can_hold_electrons": 4}, {"mean_eV": 0.68, "range_eV": [0.67, 0.7], "filled_percent": 100, "on_the_dopant_percent": 27, "on_its_neighbours_percent": 4, "can_hold_electrons": 2}], "dopant's_own_levels": [{"shell": "p", "lies": "in the gap", "mean_eV": 0.25, "range_eV": [0.23, 0.26], "filled_percent": 100, "on_the_dopant_percent": 26}, {"shell": "p", "lies": "in the gap", "mean_eV": 0.68, "range_eV": [0.67, 0.7], "filled_percent": 100, "on_the_dopant_percent": 27}], "energies_looked_at_eV": [-1.1, 6.1]}, "r²SCAN, a meta-GGA": {"k_mesh": "3×3×3, through Γ", "spin": "It was run without spin.", "outcome": "Each dopant gives 1 free electron to the host's conduction band, or 9.5×10²⁰ cm⁻³.", "undoped_gap_eV": 1.647, "gap_change_eV": 0.063, "conduction_edge": {"shift_eV": 0.02, "weight_kept_percent": 95, "on_the_dopant_percent": 1.3}, "valence_edge": {"shift_eV": -0.043, "weight_kept_percent": 91, "on_the_dopant_percent": 1.8, "split_between": [{"shift_eV": -0.161, "weight_percent": 25}, {"shift_eV": -0.059, "weight_percent": 11}, {"shift_eV": -0.009, "weight_percent": 52}]}, "free_electrons": {"with_the_dopant": {"fermi_level_above_the_conduction_edge_eV": 1.191, "fermi_level_above_the_valence_edge_eV": 2.901, "absorption_edge's_rise_eV": 1.266, "optical_mass_in_electron_masses": 0.392, "unscreened_plasma_energy_eV": 1.83}, "undoped_in_a_uniform_background": {"gap_change_eV": -0.02, "fermi_level_above_the_conduction_edge_eV": 1.212, "absorption_edge's_rise_eV": 1.204, "optical_mass_in_electron_masses": 0.388, "unscreened_plasma_energy_eV": 1.84}, "undoped_with_rigid_bands": {"fermi_level_above_the_conduction_edge_eV": 1.207, "absorption_edge's_rise_eV": 1.219, "optical_mass_in_electron_masses": 0.389, "unscreened_plasma_energy_eV": 1.84, "states_at_the_fermi_level_per_eV_cm3": 1.6e+21}, "rigid_bands'_change_with_spin_orbit_coupling": {"fermi_level's_depth_eV": -0.001, "optical_mass_percent": 0}}, "band_at_the_fermi_surface": {"slope_over_the_undoped_band's": 0.99, "with_only_the_seven_nearest_put_down_to_the_array": 0.99, "with_the_array's_own_slowing": 0.98, "weight_kept_percent": 94, "on_the_dopant_percent": 1.5, "mostly_in_its_shell": "p", "on_the_replaced_atom_when_undoped_percent": 0.9}, "scattering_potential_for_electrons_eV_ang3": 32.0, "impurity_bands_in_the_gap": [{"mean_eV": 0.14, "range_eV": [0.1, 0.18], "filled_percent": 100, "on_the_dopant_percent": 20, "on_its_neighbours_percent": 4, "can_hold_electrons": 2}, {"mean_eV": 0.56, "range_eV": [0.54, 0.58], "filled_percent": 100, "on_the_dopant_percent": 23, "on_its_neighbours_percent": 4, "can_hold_electrons": 2}], "energies_looked_at_eV": [-1.1, 5.2]}, "TASK, a meta-GGA made for band gaps": {"k_mesh": "3×3×3, through Γ", "spin": "It was run without spin.", "outcome": "Each dopant gives 1 free electron to the host's conduction band, or 9.5×10²⁰ cm⁻³.", "undoped_gap_eV": 2.672, "gap_change_eV": 0.001, "conduction_edge": {"shift_eV": -0.042, "weight_kept_percent": 96, "on_the_dopant_percent": 1.3}, "valence_edge": {"shift_eV": -0.043, "weight_kept_percent": 91, "on_the_dopant_percent": 1.8, "split_between": [{"shift_eV": -0.168, "weight_percent": 25}, {"shift_eV": -0.055, "weight_percent": 13}, {"shift_eV": -0.004, "weight_percent": 50}]}, "free_electrons": {"with_the_dopant": {"fermi_level_above_the_conduction_edge_eV": 1.104, "fermi_level_above_the_valence_edge_eV": 3.777, "absorption_edge's_rise_eV": 1.119, "optical_mass_in_electron_masses": 0.399, "unscreened_plasma_energy_eV": 1.82}, "undoped_in_a_uniform_background": {"gap_change_eV": -0.053, "fermi_level_above_the_conduction_edge_eV": 1.119, "absorption_edge's_rise_eV": 1.081, "optical_mass_in_electron_masses": 0.394, "unscreened_plasma_energy_eV": 1.83}, "undoped_with_rigid_bands": {"fermi_level_above_the_conduction_edge_eV": 1.11, "absorption_edge's_rise_eV": 1.124, "optical_mass_in_electron_masses": 0.396, "unscreened_plasma_energy_eV": 1.82, "states_at_the_fermi_level_per_eV_cm3": 1.6e+21}}, "band_at_the_fermi_surface": {"slope_over_the_undoped_band's": 0.99, "with_only_the_seven_nearest_put_down_to_the_array": 0.99, "with_the_array's_own_slowing": 0.98, "weight_kept_percent": 94, "on_the_dopant_percent": 1.5, "mostly_in_its_shell": "p", "on_the_replaced_atom_when_undoped_percent": 0.9}, "scattering_potential_for_electrons_eV_ang3": 39.0, "impurity_bands_in_the_gap": [{"mean_eV": 0.15, "range_eV": [0.12, 0.19], "filled_percent": 100, "on_the_dopant_percent": 20, "on_its_neighbours_percent": 4, "can_hold_electrons": 2}, {"mean_eV": 0.63, "range_eV": [0.61, 0.65], "filled_percent": 100, "on_the_dopant_percent": 23, "on_its_neighbours_percent": 4, "can_hold_electrons": 2}], "energies_looked_at_eV": [-1.1, 6.2]}, "LAK, a meta-GGA made for gaps and bonding": {"k_mesh": "3×3×3, through Γ", "spin": "It was run without spin.", "outcome": "Each dopant gives 1 free electron to the host's conduction band, or 9.5×10²⁰ cm⁻³.", "undoped_gap_eV": 1.913, "gap_change_eV": 0.082, "conduction_edge": {"shift_eV": 0.038, "weight_kept_percent": 95, "on_the_dopant_percent": 1.3}, "valence_edge": {"shift_eV": -0.044, "weight_kept_percent": 91, "on_the_dopant_percent": 1.7, "split_between": [{"shift_eV": -0.161, "weight_percent": 26}, {"shift_eV": -0.059, "weight_percent": 11}, {"shift_eV": -0.009, "weight_percent": 51}]}, "free_electrons": {"with_the_dopant": {"fermi_level_above_the_conduction_edge_eV": 1.153, "fermi_level_above_the_valence_edge_eV": 3.149, "absorption_edge's_rise_eV": 1.245, "optical_mass_in_electron_masses": 0.396, "unscreened_plasma_energy_eV": 1.82}, "undoped_in_a_uniform_background": {"gap_change_eV": -0.006, "fermi_level_above_the_conduction_edge_eV": 1.174, "absorption_edge's_rise_eV": 1.178, "optical_mass_in_electron_masses": 0.391, "unscreened_plasma_energy_eV": 1.83}, "undoped_with_rigid_bands": {"fermi_level_above_the_conduction_edge_eV": 1.172, "absorption_edge's_rise_eV": 1.182, "optical_mass_in_electron_masses": 0.392, "unscreened_plasma_energy_eV": 1.83, "states_at_the_fermi_level_per_eV_cm3": 1.6e+21}}, "band_at_the_fermi_surface": {"slope_over_the_undoped_band's": 0.99, "with_only_the_seven_nearest_put_down_to_the_array": 0.99, "with_the_array's_own_slowing": 0.98, "weight_kept_percent": 94, "on_the_dopant_percent": 1.5, "mostly_in_its_shell": "p", "on_the_replaced_atom_when_undoped_percent": 0.9}, "scattering_potential_for_electrons_eV_ang3": 31.0, "impurity_bands_in_the_gap": [{"mean_eV": 0.15, "range_eV": [0.1, 0.18], "filled_percent": 100, "on_the_dopant_percent": 20, "on_its_neighbours_percent": 4, "can_hold_electrons": 2}, {"mean_eV": 0.57, "range_eV": [0.56, 0.59], "filled_percent": 100, "on_the_dopant_percent": 23, "on_its_neighbours_percent": 4, "can_hold_electrons": 2}], "energies_looked_at_eV": [-1.1, 5.5]}, "agreement": "The methods agree on the number of free carriers. At the undoped lattice the gap narrows in HSE06, and widens in r²SCAN and LAK, and changes by no more than 0.01 eV in TASK. Against the rigid bands', the optical mass changes by no more than 8% in HSE06, r²SCAN, TASK and LAK."}, "run_times": ["PBEsol relaxation of a doped cell in VASP, 6 runs (80 atoms): 421 to 846 s each on 8 vCPUs (AMD EPYC).", "r²SCAN relaxation of a doped cell in VASP, 2 runs (80 atoms): 3,862 to 6,444 s each on 32 vCPUs (Intel Xeon).", "r²SCAN bands of the doped cell in VASP (80 atoms): 1,918 s on 32 vCPUs (AMD EPYC).", "r²SCAN bands of the undoped cell in VASP (80 atoms): 659 s on 32 vCPUs (AMD EPYC).", "r²SCAN bands of the undoped cell with carriers in a uniform background in VASP (80 atoms): 745 s on 32 vCPUs (AMD EPYC).", "TASK bands of the doped cell in VASP (80 atoms): 3,649 s on 32 vCPUs (AMD EPYC).", "the undoped cell's bands in VASP, with no result: 1,878 s on 32 vCPUs (Intel Xeon).", "TASK bands of the undoped cell in VASP (80 atoms): 966 s on 32 vCPUs (AMD EPYC).", "TASK bands of the undoped cell with carriers in a uniform background in VASP (80 atoms): 1,816 s on 32 vCPUs (AMD EPYC).", "LAK bands of the doped cell in VASP (80 atoms): 2,939 s on 32 vCPUs (Intel Xeon).", "LAK bands of the undoped cell in VASP (80 atoms): 661 s on 32 vCPUs (Intel Xeon).", "LAK bands of the undoped cell with carriers in a uniform background in VASP (80 atoms): 913 s on 32 vCPUs (AMD EPYC).", "HSE06 bands of the doped cell in VASP (80 atoms): 11,868 s on 32 vCPUs (AMD EPYC).", "HSE06 bands of the undoped cell in VASP (80 atoms): 4,072 s on 32 vCPUs (AMD EPYC).", "HSE06 bands of the undoped cell with carriers in a uniform background in VASP (80 atoms): 5,181 s on 32 vCPUs (Intel Xeon).", "r²SCAN stress of the doped cell in VASP (80 atoms): 2,235 s on 32 vCPUs (AMD EPYC).", "r²SCAN stress of the undoped cell in VASP (80 atoms): 1,470 s on 16 vCPUs (AMD EPYC)."]}